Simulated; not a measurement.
{"formula": "Mn2VO5", "space_group": "C2/c", "property": "band gap", "method": {"name": "HSE06, without phonons or spin–orbit coupling", "program": "dft", "known_error": "In our tests on 44 magnetic insulators of 3d metals, HSE06 missed the measured gap, mostly an edge of absorption, by 0.7 eV on average, and was usually too wide."}, "notes": ["Coordinates of k are in the reciprocal axes of the conventional cell.", "The remaining notes are on the crystal's structure and ground state.", "r²SCAN+U can choose the wrong magnetic order, or give one to a crystal that really has none."], "structure": {"cell": {"a": 7.706, "b": 8.265, "c": 7.169, "beta": 120.38}, "sites": [["Mn", "4a", 0, 0, 0], ["Mn", "4c", 0.25, 0.25, 0], ["V", "4e", 0, 0.3857, 0.25], ["O", "4e", 0, 0.9052, 0.25], ["O", "8f", 0.0181, 0.2627, 0.072], ["O", "8f", 0.2086, 0.4884, 0.8657]], "relaxed_in": "r²SCAN+U (U = 1.7 eV on Mn and 1 eV on V)", "starting_structure": "a calculated one from the Alexandria database"}, "values": {"band_gap_eV": 1.83, "gap_type": "indirect", "valence_top_at": "zone-boundary point k = (0.5, 0.5, −0.5)", "conduction_bottom_at": "zone-boundary point k = (0, 1, 0)", "least_direct_gap_eV": 1.96, "least_direct_gap_at": "zone-boundary point k = (0, 1, 0)", "sizes_of_the_largest_moments_within_atomic_spheres_μB": {"Mn": 4.14}}, "ground_state": {"method": "r²SCAN+U", "program": "dft", "energy_above_hull_meV_per_atom": 35, "band_gap_eV": 0.85, "magnetic_order": "antiferromagnetic"}, "run_times": {"this_property": ["HSE06 single point with band energies (16 atoms, 36 k-points, bands at 4 k-points, spin-polarised): 43 s on 16 vCPUs (AMD EPYC)."]}}